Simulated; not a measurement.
{"formula": "Ba8In3", "space_group": "Pm-3m", "property": "orbital make-up of the electronic states", "method": {"name": "r²SCAN, with Löwdin's projections of the states", "program": "our DFT code", "known_error": "In our tests on 61 crystals, our DFT code and VASP agreed within 0.05 eV on a centre and 1 point on a share nine times in ten, but another choice of orbitals often changes a share by 10 to 60% of itself, and typically moves a centre by 0.1 eV, or by 0.3 for an early metal's d and 0.7 for a metal's p."}, "notes": ["Our DFT code projects the states on free atoms' orbitals, made orthogonal by Löwdin's method, and our own script averages over energy, so counts and shares are approximate.", "A shell's centre is the mean energy of the middle 80% of its filled states, over all its element's atoms, and its marks are the means around their 10% and 90% points. Its count includes its share of the bonds, so a formally empty shell has one too.", "Energies are from the Fermi level, and states are counted down to −17 eV. A shell may have gaps between its marks, so its centre is a mean and needn't be a level. Weight in a distant band can pull a mark far out, and the centre too.", "Densities of states are of both spins, and are converged to about 5%, except beside narrow peaks and in dips. Those at the Fermi level are averaged over about 0.1 eV, so beside a steep edge they take in its tail.", "The rest of the states lies in shells that aren't named, such as most elements' outer s, or in no orbital, as between the atoms. Most metals' empty p shells aren't projected on, so their neighbours' counts and shares take in part of that weight.", "The empty d shell of Ba is projected on for the shares, and not for the counts.", "The d shell of Ba is wide enough to take in part of the neighbours' states, so its weight at the Fermi level can be too high.", "These states are calculated without spin–orbit coupling, which would split Ba 5p and In 5p."], "values": {"filled_shells": {"Ba 5p": {"electrons_per_atom": 6.0, "centre_eV": -14.67, "lower_mark_eV": -14.9, "upper_mark_eV": -14.4}, "In 5s": {"electrons_per_atom": 1.7, "centre_eV": -4.89, "lower_mark_eV": -5.1, "upper_mark_eV": -4.0}, "In 5p": {"electrons_per_atom": 3.7, "centre_eV": -0.73, "lower_mark_eV": -2.6, "upper_mark_eV": -0.2}}, "states_at_the_fermi_level_per_eV_per_atom": 0.62, "mean_states_per_eV_per_atom_in_ranges_from_the_fermi_level": {"−1.5 to 0 eV": 1.06, "−0.3 to 0 eV": 0.61, "0 to 0.3 eV": 0.78, "0 to 1.5 eV": 1.26}, "shares_at_the_fermi_level_percent": {"Ba 5d": 48, "In 5p": 41, "In 5s": 2, "the rest": 9}, "states_at_the_fermi_level_per_eV_per_atom_of_its_element": {"Ba 5d": 0.41, "In 5s": 0.038, "In 5p": 0.93}}, "structure": {"cell": {"a": 8.453}, "sites": [["Ba", "8g", 0.2567, 0.2567, 0.2567], ["In", "3c", 0, 0.5, 0.5]], "relaxed_in": "r²SCAN", "starting_structure": "a calculated one from the Alexandria database"}, "ground_state": {"method": "r²SCAN", "program": "our DFT code", "energy_above_hull_meV_per_atom": 87, "magnetic_order": "none"}, "notes_on_the_results": {"notes": ["Within 1.5 eV of the Fermi level the density of states, per eV and atom and averaged over about 0.1 eV, is highest (2.10) at −0.50 eV. It stays above half of that from −0.72 to −0.28 eV. Within 1.5 eV of the Fermi level it is lowest (0.36) at −0.85 eV.", "The remaining notes are on the crystal's structure and ground state.", "Another structure of this formula, one built by analogy with a form of Ca₈In₃, in space group P-1, lies 79 meV per atom below the crystal."]}, "run_times": {"this_property": ["Our DFT code, r²SCAN single point with density of states, 4 runs (11 atoms, 8×8×8 k-mesh for the density of states, spin-polarised): from 36 s (7×7×7 k-mesh) to 4.6 min (5×5×5 k-mesh) on 16 vCPUs, summing to 8.9 min.", "Of these, the runs added for the analysis of the shells (methods run: r²SCAN) used 84 vCPU-minutes.", "Of these, the runs added for the analysis of the Fermi level (methods run: r²SCAN) used 59 vCPU-minutes.", "A calculation may also rest on runs that weren't added for it."]}}